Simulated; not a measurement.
{"formula": "LiLa4NiO8", "space_group": "Cmmm", "property": "electric field gradients and quadrupole couplings", "method": {"name": "r²SCAN+U (U = 2.4 eV on Ni)", "program": "our DFT code", "known_error": "In our tests on 74 crystals, none a known magnet or with a U, 83 quadrupole couplings lay typically 10% from the measured ones, but small ones can be far off, and in four salts with nearly degenerate d orbitals Fe's Mössbauer splittings were mostly 1.6 to 3 times too large."}, "notes": ["The gradients are for atoms at rest. Vzz is the tensor's principal value of largest size. A coupling is the size of eQVzz/h, for the isotope's tabulated quadrupole moment Q (Stone, IAEA, INDC(NDS)-0833, 2021). A site's number counts its element's sites in the structure's order.", "The gradient at Ni is less sure than the known error says. In our repeats of gradients over 0.3 × 10²¹ V/m² that passed our other checks, our DFT code's and VASP's sizes differed by over a quarter at 17 of 48 sites of Ni and 12 of 44 of Ir, against 4% of all others.", "The gradients are those of the magnetic state, whose order, uneven filling of the orbitals or slight distortion can give a site a gradient or an asymmetry that the structure's symmetry forbids. Where it makes a site's atoms differ, the largest is given. An NQR line leaves out the hyperfine field of that order, which would split it.", "The remaining notes are on the crystal's structure and ground state.", "In our tests on oxides, the gap in r²SCAN with a U missed measured ones by 0.5 eV on average, and was about as often too wide as too narrow.", "r²SCAN+U can choose the wrong magnetic order, or give one to a crystal that really has none."], "caution": "The crystal's structure or ground state is in some doubt; see the notes after the results.", "structure": {"cell": {"a": 5.312, "b": 12.866, "c": 5.315}, "sites": [["Li", "2a", 0, 0, 0], ["La", "4i", 0, 0.3628, 0], ["La", "4j", 0, 0.1364, 0.5], ["Ni", "2c", 0.5, 0, 0.5], ["O", "4i", 0, 0.1799, 0], ["O", "4j", 0, 0.3244, 0.5], ["O", "8o", 0.2543, 0, 0.2565]], "relaxed_in": "r²SCAN+U (U = 2.4 eV on Ni)", "starting_structure": "a calculated one from the Materials Project"}, "values": {"sites": {"Li": {"Vzz_1e21_V_per_m2": 0.127, "asymmetry": 0.02, "isotope": "7Li", "quadrupole_coupling_size_MHz": 0.123, "highest_NQR_line_MHz": 0.061}, "La1": {"Vzz_1e21_V_per_m2": -16.1, "asymmetry": 0.07, "Vzz_axis": "along b (towards a neighbouring O)", "isotope": "139La", "quadrupole_coupling_size_MHz": 80.1, "highest_NQR_line_MHz": 17.2}, "La2": {"Vzz_1e21_V_per_m2": -12.8, "asymmetry": 0.07, "Vzz_axis": "along b (towards a neighbouring O)", "isotope": "139La", "quadrupole_coupling_size_MHz": 63.6, "highest_NQR_line_MHz": 13.6}, "Ni": {"Vzz_1e21_V_per_m2": 2.95, "asymmetry": 0.05, "isotope": "61Ni", "quadrupole_coupling_size_MHz": 11.5, "highest_NQR_line_MHz": 5.77}, "O1": {"Vzz_1e21_V_per_m2": -3.02, "asymmetry": 0.13, "isotope": "17O", "quadrupole_coupling_size_MHz": 1.87, "highest_NQR_line_MHz": 0.559}, "O2": {"Vzz_1e21_V_per_m2": 0.55, "asymmetry": 0.58, "isotope": "17O", "quadrupole_coupling_size_MHz": 0.342, "highest_NQR_line_MHz": 0.097}, "O3": {"Vzz_1e21_V_per_m2": 6.51, "asymmetry": 0.33, "isotope": "17O", "quadrupole_coupling_size_MHz": 4.03, "highest_NQR_line_MHz": 1.19}}}, "ground_state": {"method": "r²SCAN+U", "program": "our DFT code", "energy_above_hull_meV_per_atom": 0, "magnetic_order": "antiferromagnetic"}, "notes_on_the_results": {"notes": ["The remaining notes are on the crystal's structure and ground state.", "The electrons with a U may settle in several states, and this is the lowest that a search found in this cell."]}, "run_times": {"this_property": ["Our DFT code, r²SCAN+U single point with electric field gradients (28 atoms, 150 k-points, spin-polarised): 40 s on 16 vCPUs (AMD EPYC)."]}}